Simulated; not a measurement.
{"formula": "NaCu2NbS4", "space_group": "Ama2", "property": "electronic permittivity and Born charges", "method": {"name": "HSE06 perturbation theory, with the ions held, on the structure from r²SCAN", "program": "dft", "known_error": "In our tests of HSE06 on 19 crystals without moments, the electronic permittivity was typically 2% from the measured one, and at worst 35% too low."}, "notes": ["The indices and the reflectance, at normal incidence, hold well below the gap and above the vibrations, and the polarisability is by Clausius and Mossotti's relation. A single permittivity is a mean over directions, and the single index and the reflectance follow from the mean electronic permittivity. The principal indices are listed lowest first, and the birefringence is their spread.", "Tensors have x along a and y in the plane of a and b, and a Born tensor is that of the atom at its site's listed position, with a row for each direction of the field. An element's sites are numbered in the structure's order.", "The structure's stability wasn't tested in HSE06.", "The remaining notes are on the crystal's structure and ground state.", "r²SCAN puts Cu's and Ag's filled d levels too high, so such a compound's gap is typically 0.6 to 1.1 eV too narrow, and can close."], "caution": "The crystal's structure or ground state is in some doubt; see the notes after the results.", "values": {"electronic_permittivity": 4.45, "refractive_index": 2.11, "principal_refractive_indices": [1.994, 2.075, 2.251], "birefringence": 0.256, "reflectance_below_the_gap": 0.127, "electronic_polarisability_Å3_per_formula_unit": 24.4, "electronic_permittivity_tensor": [[4.3, 0, 0], [0, 3.98, 0], [0, 0, 5.07]], "born_charges_e": [{"site": "Na", "mean": 1.39, "tensor": [[1.5, 0, 0], [0, 1.68, 0.15], [0, 0.12, 0.99]]}, {"site": "Cu1", "mean": 0.2, "tensor": [[0.14, 0.22, 0], [0.14, 0.03, 0], [0, 0, 0.44]]}, {"site": "Cu2", "mean": 0.21, "tensor": [[0.4, 0, 0], [0, 0.35, -0.07], [0, 0.05, -0.12]]}, {"site": "Nb", "mean": 2.4, "tensor": [[2.01, 0, 0], [0, 1.82, 0.65], [0, 0.74, 3.36]]}, {"site": "S1", "mean": -1.39, "tensor": [[-0.36, 0, 0], [0, -2.1, -0.98], [0, -1.42, -1.71]]}, {"site": "S2", "mean": -0.78, "tensor": [[-0.4, 0, 0], [0, -1.14, 0.43], [0, 0.56, -0.79]]}, {"site": "S3", "mean": -1.02, "tensor": [[-1.65, -0.06, 0.52], [0.07, -0.32, 0], [0.9, 0.19, -1.08]]}]}, "structure": {"cell": {"a": 7.528, "b": 18.346, "c": 5.541}, "sites": [["Na", "4b", 0.25, 0.1707, 0], ["Cu", "4a", 0, 0, 0.0819], ["Cu", "4b", 0.25, 0.3971, 0.0678], ["Nb", "4b", 0.25, 0.3895, 0.5658], ["S", "4b", 0.25, 0.2934, 0.3071], ["S", "4b", 0.25, 0.4958, 0.3329], ["S", "8c", 0.0046, 0.3961, 0.8148]], "relaxed_in": "r²SCAN", "starting_structure": "a measured one from the Crystallography Open Database"}, "ground_state": {"method": "r²SCAN", "program": "dft", "energy_above_hull_meV_per_atom": 24, "magnetic_order": "none"}, "notes_on_the_results": {"notes": ["The remaining notes are on the crystal's structure and ground state.", "In a separate calculation of its elastic constants at 0 K, a strain lowered the structure's energy, so it came out mechanically unstable. These values are for it undistorted.", "The crystal's relaxation moved far from the starting structure."]}, "run_times": {"this_property": ["HSE06 single point (16 atoms, 20 k-points): 23 s on 16 vCPUs (AMD EPYC).", "HSE06 DFPT permittivity and Born charges with their ground state (16 atoms, 20 k-points, further k-points of its own for the field's response): 75 s on 32 vCPUs (AMD EPYC).", "Together these used 46 vCPU-minutes."]}}